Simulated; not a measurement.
{"formula": "Cs2Po", "space_group": "Fm-3m", "property": "lattice thermal conductivity", "of": {"temperature_K": 600}, "method": {"name": "the phonons' Boltzmann equation with three-phonon, four-phonon and isotope scattering, and wave-like tunnelling between branches, on forces from r²SCAN+rVV10", "program": "The DFT code, phono3py 4.13 and FourPhonon 1.3, with our own scripts for the force constants", "known_error": "In our tests near 300 K, some in PBEsol, crystals that were too anharmonic for this method or had imaginary modes came out at 0.3 to 4 times the measured value."}, "notes": ["Po is taken as one isotope, and the defects that radioactive decay leaves in a real crystal, which lower its conductivity, are left out.", "Wavevectors q are in the reciprocal axes of the conventional cell.", "The vibrations are calculated without spin–orbit coupling, which can shift them with such heavy atoms.", "The remaining notes are on the crystal's structure and ground state.", "Nearly all the compounds of Po from which the hull is built are copies of like elements' compounds, so a missing competing phase is likelier than usual.", "Without spin–orbit coupling, the gap in r²SCAN+rVV10 of a compound of Pb, Bi or Po can be far wider than the real one, as it is in PbTe and Bi₂Te₃.", "With spin–orbit coupling a gap in r²SCAN+rVV10 is usually too narrow, so it needn't be nearer the real one than the gap without."], "caution": "Some of these results are doubtful; see the notes after them.", "structure": {"cell": {"a": 9.04}, "sites": [["Cs", "8c", 0.25, 0.25, 0.25], ["Po", "4a", 0, 0, 0]], "relaxed_in": "r²SCAN+rVV10", "starting_structure": "a guess, made by putting other elements into another crystal's structure, with its cell estimated from like compounds, by learned potentials and a fit to DFT's volumes"}, "values": {"conductivity_W_per_m_K": null}, "ground_state": {"method": "r²SCAN+rVV10", "program": "dft", "energy_above_hull_meV_per_atom": 25, "magnetic_order": "none"}, "notes_on_the_results": {"notes": ["The conductivity isn't settled, since in displacements as large as thermal motion's at 600 K the cubic forces are 46.8% of the harmonic ones, and we trust force constants of the lattice at rest only up to 30%. Its phonons' widths are on average 7.7% of their frequencies. The fitted force constants give no imaginary phonon.", "The solution itself came to 0.52 W/(m K), as a mean over directions. That and the figures below may be far off, and count as no values. In our tests, crystals that were too anharmonic mostly came out at 0.4 to 0.9 times their measured conductivities, but CuI at 4 times. The force constants were fitted to the forces in 70 randomly displaced supercells, with Born charges found by perturbation theory with r²SCAN.", "The heat capacity is 0.67 MJ/(m³ K). In displacements as large as classical thermal motion's, the cubic forces are 47% of the harmonic ones. The strongest bonds set that figure, which says little of a loosely held atom. Over all the modes, most of which carry little heat, the phonons' widths are on average 7.7% of their frequencies, and would be 4.1% without four-phonon scattering. Four-phonon collisions make 27% of the scattering of those that carry the heat.", "Half of the heat is carried by phonons below 20 cm⁻¹, and nine tenths below 45, in a spectrum that reaches 81. Half is carried by free paths of over 7.0 nm, in modes that hold 4.3% of the heat capacity. Half is carried by phonons that are faster than 0.97 km/s, and half by those that live longer than 5.9 ps. These medians follow whichever modes still carry the heat, so more scattering can raise them.", "By frequency, in steps of 10 cm⁻¹ from zero, the shares of the heat are 27, 24, 21, 13, 9 and 3%, with 3% above 60. By branch, counted from the lowest at each wavevector, the first 6 carry 25, 34, 31, 2, 2 and 3%, and the other 3 together 3%.", "These are the 8 modes with the largest shares of the heat on this mesh of 4,913 wavevectors, each with its number of equivalent wavevectors, its frequency, speed and lifetime, and their joint share: branch 3 at q = (1/17, 1/17, 1/17), ×8, 7 cm⁻¹, 1.8 km/s, 75 ps, 3.6%; branch 3 at q = (2/17, 0, 0), ×6, 8 cm⁻¹, 1.9 km/s, 100 ps, 3.6%; branch 2 at q = (2/17, 2/17, 0), ×12, 6 cm⁻¹, 0.91 km/s, 190 ps, 2.5%; branch 1 at q = (1/17, 1/17, 1/17), ×8, 3 cm⁻¹, 0.88 km/s, 220 ps, 2.4%; branch 2 at q = (1/17, 1/17, 1/17), ×8, 3 cm⁻¹, 0.88 km/s, 220 ps, 2.4%; branch 3 at q = (3/17, 1/17, 1/17), ×24, 13 cm⁻¹, 1.9 km/s, 20 ps, 2.1%; branch 2 at q = (3/17, 1/17, 1/17), ×24, 6 cm⁻¹, 0.93 km/s, 60 ps, 1.6%; branch 2 at q = (3/17, 3/17, 1/17), ×24, 9 cm⁻¹, 0.86 km/s, 78 ps, 1.5%. The modes nearest Γ also stand for the longer waves that the mesh misses, so their shares, and those of the lowest frequencies, depend on the mesh. The four-phonon rates are sampled at random, so the lifetime and share of a mode that is scattered mostly that way can be far off.", "It would be 44% higher without four-phonon scattering, the same with one isotope of each element, and 5% lower by relaxation times, which treat every collision as resisting the flow. Tunnelling between modes gives 9% of it, or 0.05 W/(m K), which is left out of the shares of the heat above. Our own correction for the longest sound waves, which phono3py's mesh samples poorly, gives 6% of the conductivity. In grains of 100 nm, whose walls scatter every phonon, it is 0.43 W/(m K), or 83% as much. That includes 0.05 W/(m K) of tunnelling, which was calculated again with the walls' scattering added to the modes' widths. Of the heat in those grains, tunnelling aside, half is carried below 23 cm⁻¹ and nine tenths below 47, and the lowest three branches carry 87%. Tunnelling isn't calculated again for the mean values without four-phonon scattering and with one isotope of each element, but is held at 0.05 W/(m K).", "By the fitted force constants, the lowest optical mode at Γ is 53 cm⁻¹, with 100% of its kinetic energy on Cs; and the lowest mode of the waves that double the cell, at L, is 19 cm⁻¹, moving the atoms mostly across the wavevector, with 52% of its kinetic energy on Po and 48% on Cs. Under 40 cm⁻¹ the fit can be off by tens of cm⁻¹, and can hide a weak instability. A mode can be low because its atoms are heavy, so these shares needn't show which atom is held most loosely.", "At 600 K its phonons are strongly damped. Heat then also shifts their frequencies, which is left out, and can change the value by a third or more.", "A separate calculation of its harmonic spectrum, by frozen waves, found no imaginary mode at its own wavevectors.", "The remaining notes are on the crystal's structure and ground state.", "The crystal lies 25 meV per atom above another structure of this formula, one built by analogy with a form of Rb₂Te, in space group P6_3/mmc."]}, "run_times": {"this_property": ["Drawing of randomly displaced supercells: 1 s on 4 vCPUs (Intel Xeon).", "r²SCAN+rVV10 single point, 54 runs: from 19 s (21 atoms, 2×2×2 k-mesh) to 2.1 min (30 atoms, 12 k-points) on 16 vCPUs, summing to 53 min.", "r²SCAN+rVV10 single point, 20 runs: from 1.9 min (18 atoms, 2×2×2 k-mesh) to 4.8 min (27 atoms, 3 k-points) on 4 vCPUs (Intel Xeon), summing to 60 min.", "r²SCAN DFPT permittivity and Born charges with their ground state (3 atoms, 5×5×5 k-mesh, 6×6×6 k-mesh for the field's response in a reduced basis, 10×10×10 k-mesh for the sum of the electric susceptibility): 2.1 min on 4 vCPUs (Intel Xeon).", "phono3py and FourPhonon, phonon Boltzmann transport with three-phonon scattering and randomly sampled four-phonon processes, after a fit of force constants to given forces (3 atoms, 4,913 three-phonon q-points): 79 s on 16 vCPUs (AMD EPYC).", "Together these used 19 vCPU-hours."]}}